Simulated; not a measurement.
{"formula": "AgVS2", "space_group": "C2/m", "property": "relaxed structure and formation energy", "method": {"name": "r²SCAN", "program": "dft", "known_error": "On magnetic metals in our tests, it missed measured formation enthalpies by 0.08 eV per atom and volumes by 2% on average. Its competing phases and elements may have used any of our builds. Put on one zero, their energies agreed within 0.13 meV per atom in nine of ten, but about one magnetic run in fifty ended in another state."}, "notes": ["A learned potential took the relaxation's first steps, and DFT finished it. No distortion of lower symmetry was looked for, except any that an order of spins or orbitals brings, so the crystal may be unstable against one.", "The hull is built from a list of measured and predicted phases of these elements, in the same method. Most of those were relaxed by a learned potential and then loosely by DFT, which in a few left the potential's cell as it was.", "In our tests the cohesive energies of 22 transition metals missed by 0.4 eV per atom on average, and a compound carries its elements' errors in proportion.", "The formation energy is relative to fcc Ag, bcc V and orthorhombic S₈.", "r²SCAN can give a metal moments that are too large, or that the real one lacks, and can choose the wrong order."], "caution": "Some of these results are doubtful; see the notes after them.", "structure": {"cell": {"a": 6.053, "b": 3.414, "c": 7.597, "beta": 101.23}, "sites": [["Ag", "2a", 0, 0, 0], ["V", "2d", 0, 0.5, 0.5], ["S", "4i", 0.1196, 0, 0.3162]], "relaxed_in": "r²SCAN", "before_relaxation": {"source": "a calculated one from the Alexandria database", "space_group": "C2/m", "cell": {"a": 15.704, "b": 3.195, "c": 5.681, "beta": 98.01}, "sites": [["Ag", "2a", 0, 0, 0], ["Ag", "2d", 0, 0.5, 0.5], ["V", "4i", 0.25, 0, 0.7125], ["S", "4i", 0.1629, 0, 0.0471], ["S", "4i", 0.3476, 0, 0.4518]]}}, "values": {"formation_energy_eV_per_atom": -0.805, "energy_above_hull_meV_per_atom": 15, "cohesive_energy_eV_per_atom": 4.17, "band_gap_eV": 0.0, "states_at_fermi_level_per_eV_per_atom": 0.12, "unenhanced_sommerfeld_coefficient_mJ_per_K2_per_mol_of_atoms": 0.29, "density_g_per_cm3": 4.81, "volume_Å3_per_atom": 19.25, "magnetic_order": "antiferromagnetic", "kind_of_order_is_decided_in_this_method": true, "net_moment_μB_per_formula_unit": 0.0, "dimensions_of_bonding": 3, "is_polar": false, "nearest_neighbours_Å": {"Ag–S": 2.37, "V–S": 2.4}, "neighbours": {"Ag": "2 S at 2.37 Å (180° apart)", "V": "6 S (4 at 2.40 and 2 at 2.45 Å) [VS₆ octahedron]", "S": "1 Ag at 2.37 Å and 3 V (2 at 2.40 and 1 at 2.45 Å)"}, "shortest_distances_of_other_pairs_Å": {"Ag–Ag": 3.41, "V–V": 3.41}, "lowest_mixture_of_other_formulas": [{"formula": "V5S8", "space_group": "C2/m", "share_of_atoms": 0.406, "formation_energy_eV_per_atom": -1.2, "structure_is_from": "the Materials Project"}, {"formula": "Ag2S", "space_group": "Cmcm", "share_of_atoms": 0.375, "formation_energy_eV_per_atom": -0.125, "structure_is_from": "the Materials Project"}, {"formula": "V3S4", "space_group": "C2/m", "share_of_atoms": 0.219, "formation_energy_eV_per_atom": -1.304, "structure_is_from": "the Materials Project"}], "energy_above_that_mixture_meV_per_atom": 15}, "notes_on_the_results": {"notes": ["The states at the Fermi level are averaged over about 0.1 eV. Its bands overlap so little that this average may be what gives it most of them, so they and the Sommerfeld coefficient are only rough.", "The crystal's relaxation began in space group C2/m with 8 atoms in the primitive cell, and ended within 0.03 Å of a smaller cell in that group.", "Through its 6 S, V shares edges with 6 V. That count leaves out Ag.", "Another structure of this formula, one built by analogy in space group P6_3/mmc, lies 9 meV per atom below the crystal. That structure has a formation energy of −0.813 eV per atom and 17.5 Å³ per atom, and is listed with 8 atoms in its primitive cell. On its own mesh of k-points, that structure's gap is 0.1 eV in r²SCAN (a full calculation may find another magnetic order, and a gap that differs by about 1 eV).", "It has no gap, as the valence and conduction bands overlap, by at least 0.18 eV.", "Its bands, in r²SCAN, touch or overlap only slightly, and that functional can close a real gap."]}, "run_times": {"relaxation_and_ground_state": ["The learned potential PET-OMat, first guess at the structure, which DFT may not use (8 atoms): 6 s on 4 vCPUs (AMD EPYC).", "r²SCAN single point, 5 runs (8 atoms): from 16 s (64 k-points, spin-polarised) to 23 s (80 k-points, spin-polarised) on 4 vCPUs (Intel Xeon), summing to 96 s.", "r²SCAN single point, 37 runs: from 7 s (8 atoms, 288 k-points, spin-polarised, light settings) to 2.3 min (16 atoms, 480 k-points, spin-polarised) on 16 vCPUs (Intel Xeon), summing to 22 min.", "r²SCAN relaxation, 18 runs: from 13 s (8 atoms, 288 k-points, 7 steps) to 4.2 min (16 atoms, 144 k-points, spin-polarised, 12 steps) on 16 vCPUs (Intel Xeon), summing to 20 min.", "r²SCAN single point with band energies, 2 runs (8 atoms, 600 k-points, spin-polarised): 36 s (bands at 404 k-points) and 38 s (bands at 22 k-points) on 16 vCPUs (Intel Xeon).", "Together these used 12 vCPU-hours."]}}